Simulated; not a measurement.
{"formula": "Pd4Pt2Ga", "space_group": "P1", "property": "electric field gradients and quadrupole couplings", "method": {"name": "r²SCAN", "program": "our DFT code", "known_error": "These runs use's own PAW data, which differ from the ground state's."}, "notes": ["The gradients are for atoms at rest. Vzz is the tensor's principal value of largest size. A coupling is the size of eQVzz/h, for the isotope's tabulated quadrupole moment Q (Stone, IAEA, INDC(NDS)-0833, 2021). A site's number counts its element's sites in the structure's order.", "Spin–orbit coupling is left out, which can move the gradients at and beside Pt. In our tests it moved some heavy elements' by next to nothing, and Bi's in Bi₂Se₃ by over half."], "caution": "Some of these results are doubtful; see the notes after them.", "values": {"sites": {"Pd1": {"Vzz_1e21_V_per_m2": 0.89, "asymmetry": 0.88, "isotope": "105Pd", "quadrupole_coupling_size_MHz": 14.3, "highest_NQR_line_MHz": 3.85}, "Pd2": {"Vzz_1e21_V_per_m2": 4.06, "asymmetry": 0.43, "isotope": "105Pd", "quadrupole_coupling_size_MHz": 64.9, "highest_NQR_line_MHz": 18.8}, "Pd3": {"Vzz_1e21_V_per_m2": 3.84, "asymmetry": 0.3, "isotope": "105Pd", "quadrupole_coupling_size_MHz": 61.3, "highest_NQR_line_MHz": 18.1}, "Pd4": {"Vzz_1e21_V_per_m2": -0.8, "asymmetry": 0.2, "isotope": "105Pd", "quadrupole_coupling_size_MHz": 12.7, "highest_NQR_line_MHz": 3.78}, "Pd5": {"Vzz_1e21_V_per_m2": 3.68, "asymmetry": 0.68, "isotope": "105Pd", "quadrupole_coupling_size_MHz": 58.7, "highest_NQR_line_MHz": 16.4}, "Pd6": {"Vzz_1e21_V_per_m2": 1.63, "asymmetry": 0.55, "isotope": "105Pd", "quadrupole_coupling_size_MHz": 25.9, "highest_NQR_line_MHz": 7.39}, "Pd7": {"Vzz_1e21_V_per_m2": -1.59, "asymmetry": 0.63, "isotope": "105Pd", "quadrupole_coupling_size_MHz": 25.3, "highest_NQR_line_MHz": 7.13}, "Pd8": {"Vzz_1e21_V_per_m2": -3.79, "asymmetry": 0.75, "isotope": "105Pd", "quadrupole_coupling_size_MHz": 60.4, "highest_NQR_line_MHz": 16.7}, "Pt1": {"Vzz_1e21_V_per_m2": -1.09, "asymmetry": 0.88, "Vzz_axis": "at 86° to its shortest bond (to Ga)"}, "Pt2": {"Vzz_1e21_V_per_m2": 2.66, "asymmetry": 0.67, "Vzz_axis": "at 31° to its shortest bond (to Pt)"}, "Pt3": {"Vzz_1e21_V_per_m2": 8.68, "asymmetry": 0.11, "Vzz_axis": "at 30° to its shortest bond (to Ga)"}, "Pt4": {"Vzz_1e21_V_per_m2": 3.51, "asymmetry": 0.96, "Vzz_axis": "at 51° to its shortest bond (to Pd)"}, "Ga1": {"Vzz_1e21_V_per_m2": -3.0, "asymmetry": 0.85, "isotope": "69Ga", "quadrupole_coupling_size_MHz": 12.4, "highest_NQR_line_MHz": 6.9}, "Ga2": {"Vzz_1e21_V_per_m2": -3.17, "asymmetry": 0.89, "isotope": "69Ga", "quadrupole_coupling_size_MHz": 13.1, "highest_NQR_line_MHz": 7.37}}}, "structure": {"cell": {"a": 5.519, "b": 6.214, "c": 7.184, "alpha": 106.12, "beta": 110.43, "gamma": 102.27}, "sites": [["Pd", "1a", 0, 0, 0], ["Pd", "1a", 0.0608, 0.5584, 0.8463], ["Pd", "1a", 0.2704, 0.2818, 0.4517], ["Pd", "1a", 0.4948, 0.9853, 0.9958], ["Pd", "1a", 0.6286, 0.1426, 0.7168], ["Pd", "1a", 0.6914, 0.7009, 0.5689], ["Pd", "1a", 0.7602, 0.2748, 0.4194], ["Pd", "1a", 0.8446, 0.8497, 0.2841], ["Pt", "1a", 0.197, 0.714, 0.5698], ["Pt", "1a", 0.3453, 0.8494, 0.2837], ["Pt", "1a", 0.4182, 0.4168, 0.1107], ["Pt", "1a", 0.9293, 0.4256, 0.1428], ["Ga", "1a", 0.1032, 0.1153, 0.706], ["Ga", "1a", 0.5871, 0.5832, 0.8593]], "relaxed_in": "r²SCAN", "starting_structure": "a calculated one from the Alexandria database"}, "ground_state": {"method": "r²SCAN", "program": "our DFT code", "energy_above_hull_meV_per_atom": 17, "magnetic_order": "none"}, "notes_on_the_results": {"notes": ["At Pt1, a coarser mesh of k-points changes the gradient by 14%.", "At Pt2, a coarser mesh of k-points changes the gradient by 19%.", "At Pt4, a coarser mesh of k-points changes the gradient by 9%.", "By Löwdin's projections in our DFT code, Pt2's d orbitals hold 8.98 electrons, and dxy + dx²−y² − (dxz + dyz)/2 − dz² is +0.06, with z along the axis of Vzz; Pt3's d orbitals hold 9.03 electrons, and dxy + dx²−y² − (dxz + dyz)/2 − dz² is −0.03, with z along the axis of Vzz; Pt4's d orbitals hold 8.97 electrons, and dxy + dx²−y² − (dxz + dyz)/2 − dz² is −0.06, with z along the axis of Vzz. These counts move charge from anions to cations, so they compare only between sites with like neighbours, and to about 0.03 electron. A positive imbalance makes Vzz more positive, but uneven p orbitals, which aren't counted, often outweigh it.", "The gradient at Pd1, Pd2, Pd3, Pd4, Pd5, Pd6, Pd7, Pd8, Pt1, Pt2, Pt3 and Pt4 is what is left of large parts that cancel. In our repeats of gradients over 0.3 × 10²¹ V/m² that passed our other checks, our DFT code's and VASP's sizes differed by over a quarter at 3 of 36 sites of Pd.", "At Pd1, Pd2, Pd3, Pd4, Pd5, Pd6, Pd7, Pd8, Ga1 and Ga2, a coarser mesh of k-points may change the gradient by up to a quarter, or by 0.04 × 10²¹ V/m² where it is small.", "We haven't compared a gradient at Pt1, Pt2, Pt3 and Pt4 with measurement, so the known error doesn't cover it.", "Where the asymmetry is near 1, Vzz's sign and axis say little."]}, "run_times": {"this_property": ["Our DFT code, r²SCAN single point with electric field gradients (14 atoms, 960 k-points): 5.0 min on 16 vCPUs (Intel Xeon).", "Our DFT code, r²SCAN single point with electric field gradients on a coarser k-mesh as a check (14 atoms, 432 k-points): 80 s on 16 vCPUs (Intel Xeon).", "Our DFT code, r²SCAN single point (14 atoms, 432 k-points): 2.6 min on 16 vCPUs (Intel Xeon).", "Together these used 2.4 vCPU-hours."]}}